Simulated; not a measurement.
{"film": "amorphous InGaZnO₄ of low density (4.75 g/cm³)", "defect": "an oxygen vacancy", "series": "Oxygen vacancies in amorphous InGaZnO₄ of low density (4.75 g/cm³), from site to site", "method": "Plane-wave PAW DFT in our DFT code, at the one k-point (¼, ¼, ¼) and at the film's own fixed lattice. r²SCAN found the structures, with the middle of a smooth cutoff at 330 eV in the searches and then at 540 eV. HSE06, DD-PBE0 and HISS are single points at those structures, at 510 eV. DD-PBE0 has 1/ε∞ = 0.337 of exact exchange, by the film's calculated ε∞, and HISS is a double range-separated hybrid. An even number of electrons was relaxed without spin, and then tested for a lower magnetic state in r²SCAN, but in the hybrids only at saddles with a narrow gap. \"HSE06, relaxed\" is no single point, but has each structure converged again in HSE06. At each charge DFT relaxed starting structures about the site, and for a full shell that stayed there a learned potential proposed more. The lowest form at the site was taken, which needn't be the lowest in the cell. Where hops were searched, it then settled, step by step, into any lower minimum that it reaches with its electrons kept, either over less than 0.2 eV or, if that minimum is no hop away, by a way no higher than its lowest hop. Values are for the settled form unless they say otherwise. A vacancy lies at that O site of the perfect film which is left over when all O are matched to those by the least movement, so it can move while trapped electrons stay on some of the same metals. An ionised one often settles at another site, and its main level then includes that move. Annealing, which wasn't done, would let an ionised one find lower sites and the glass close up further about it, and so raise its levels. A formation energy has the Fermi level at the conduction edge, counts O from ½O₂ and H from ½H₂ at rest, and has Kumagai and Oba's correction for a charge's images. A level (q/q′) is the Fermi level at which those charges tie. Levels are counted from the same method's conduction edge in the perfect cell, with its atoms at rest, so a negative one is in the gap and a positive one in the band. That edge is at Γ, from a 2×2×2 mesh. Electrons that spread over more than a quarter of the atoms are the band's, and give no value. Atoms' shares and charges, lengths and harmonic wavenumbers are r²SCAN's. A free energy adds the ideal gas and three modes for each atom that comes or goes, and no other change in the film's vibrations or edges. To see whether the glass itself had relaxed, each full shell's form was undone, with any missing O put back in the best of up to 25 holes. A form one hop away wasn't, and may include such a gain. It's the end of one of the lowest few hops, and others may end lower. In, Ga and Zn count as bonded to O within 2.65, 2.35 and 2.5 Å, and to H within 2.45, 2.2 and 2.25. A bond to O is broken or made if it passes that by 0.15 Å on both sides. Coordinates are in Å from the O, the vacant site, the H or the middle of two H.", "film's_making": "The film is modelled by 8 cubic, periodic and stoichiometric cells of 168 atoms, with no surface and no hydrogen of their own. A learned potential cooled each from a melt, at 10 K/ps from 1,900 to 700 K, in a swollen box that it then released, which left it less dense, with wider voids. r²SCAN relaxed the cells to zero pressure, though a cube keeps a shear stress of about 1 GPa, and aged them: it put a vacancy (neutral, and +2) or a proton at each O, or a hydride beside each metal atom, relaxed, undid that and relaxed again, and kept any form that was over 0.04 eV lower with no O–O or metal–metal bond. A wider search can still find lower ones. A sputtered or ALD film isn't made so, and its structure may differ.", "known_errors": "At 34 sites r²SCAN's search was repeated with twice the effort and another seed. Of their 60 forms, 49 kept their energy within 0.05 eV. Seven came out lower, by up to 0.4 eV (about 30% of r²SCAN's gap), and four higher, by up to 0.75. Forms in five compositions were relaxed again in cells eight times as large, in r²SCAN at the lower cutoff and with no new search. Some bare vacancies then gave their electrons to the band, and fell by 0.4 to 1.5 eV (30% of r²SCAN's gap or more), so the small cell can hold forms that a film wouldn't. They were all three neutral ones whose filled level lay within 0.3 eV of the conduction edge, three of 13 from there to 0.7, and seven of nine at +1 within 0.6, but none of 13 deeper forms. With electrons kept at the defect, 39 levels moved by 0.05 eV (root mean square; 4% of that gap), and 81 formation energies by 0.06, but 20 others, in which more than five atoms move over 0.5 Å, by 0.18 (15%). At the same structures, 16 r²SCAN levels differed in VASP by 0.04 eV, and 40 formation energies by 0.07 (root mean squares; 3 and 5% of the gap). From each method's conduction edge, 29 levels lay on average 0.57 eV higher in r²SCAN than in the RPA with G₀W₀'s edge, and 0.40 higher in HSE06 (19 and 14% of G₀W₀'s gap). DD-PBE0's and HISS's differed from the RPA's by 2 and 5% of it (root mean squares), though their gaps are 17% wider. Where the ionised vacancy barely stays at its site, how far it settles depends on the search. ", "lab_check": "We found no measured thermodynamic level or formation energy of this defect in an amorphous film, so those and their trends with composition are unchecked. In crystalline ZnO, each method makes the vacancy deep, with no stable +1 charge, as is observed. Its filled level's depth there was 32% (1.0 eV) less than its absorption peak's energy in HSE06, which misses our bar of 0.8 eV, and 9 to 11% less in DD-PBE0 and HISS. With no bar set, 53 neutral vacancies' filled levels in amorphous InGaZnO₄ were compared with the mean optical depths of states in two sorts of transistor, which were put down to vacancies only by comparison with DFT. On average HSE06's were 17 and 31% too shallow, DD-PBE0's 36 and 13% too deep, and HISS's within 15%. HSE06's gap of amorphous InGaZnO₄ is 21% under measured ones, and DD-PBE0's and HISS's are 8 to 9% over.", "cell": {"atoms": "In24 Ga24 Zn24 O96", "side_Å": 13.65, "film's_density_g/cm³": 4.75}, "site": "cell 3, site 133 (Ga2Zn), an O that was chosen at random, apart from its cell's others", "that_O_in_the_perfect_film": {"its_metals_(and_how_many_O_each_has)": "Ga at 1.83 Å (4 O), Ga at 1.85 Å (4 O), Zn at 1.90 Å (3 O)", "Bader_charge_e": -1.31, "electron's_potential_energy_over_the_mean_at_O_eV": 0.28, "atoms_within_3.5_Å_xyz": "O 0.00 0.00 0.00; Ga 0.31 1.24 1.32; Ga -1.14 -1.34 0.58; Zn 1.31 -0.82 -1.10; O -1.28 2.09 1.43; O 0.06 -2.73 0.85; O 0.71 0.20 2.84; O 0.25 -1.92 -2.24; O -1.99 -0.73 2.09; O -2.38 -1.61 -0.78; O 1.80 2.24 0.87; O 3.01 -0.17 -0.86"}, "cell's_gap_eV": {"r²SCAN": 1.5, "HSE06": 2.6, "DD-PBE0": 4.14, "HISS": 3.46, "HSE06, relaxed": 2.64}, "calculated_static_permittivity_in_the_correction": 8.0, "charges": [{"charge": "+2", "starting_structures": "26", "has_settled_at_another_O_site": {"its_metals_(and_how_many_O_each_has)": "Zn at 1.94 Å (4 O), Ga at 1.97 Å (5 O), In at 2.11 Å (5 O), In at 2.32 Å (5 O)", "Bader_charge_e": -1.3, "electron's_potential_energy_over_the_mean_at_O_eV": -0.15}, "from_the_chosen_site_Å": 6.38, "film's_change": {"furthest_move": "O by 2.76 Å", "move_over_0.5_Å": "4 O and 2 In", "bonds_broken": "4 In–O, 1 Ga–O and 2 Zn–O", "bonds_made": "2 In–O, 2 Ga–O and 2 Zn–O"}, "atoms_within_3.5_Å_xyz": "Zn -1.60 0.36 1.06; Ga 0.18 -2.00 -0.15; O -1.14 -1.53 1.03; O 1.79 -1.30 0.45; O -2.02 0.84 -0.82; O -0.67 -1.66 -1.78; In -0.80 0.35 -2.40; O 1.69 2.47 0.38; O -1.32 2.33 1.57; O 0.69 1.75 -2.56; Ga 2.02 -1.48 2.31", "formation_energy_eV": {"r²SCAN": 3.24, "HSE06": 3.47, "DD-PBE0": 4.72, "HISS": 4.21, "HSE06, relaxed": 3.51}, "of_which_the_images'_correction_in_r²SCAN_eV": 0.59, "formation_energy_at_the_chosen_site,_before_it_settles_eV": {"r²SCAN": 4.13, "HSE06": 4.48, "DD-PBE0": 5.91, "HISS": 5.55, "HSE06, relaxed": 4.5}}, {"charge": "+1", "starting_structures": "4, of which 3 gave electrons to the conduction band", "trapped_electrons": {"of_the_highest_filled_level": "Ga with 3 O has 21% (and gains 0.41 e), Ga with 3 O has 18% (and gains 0.33 e)", "closest_of_those_metals": "Ga–Ga at 2.90 Å, against 3.05 in the perfect film"}, "film's_change": {"furthest_move": "Zn by 0.72 Å", "move_over_0.5_Å": "1 Zn and 1 O", "bonds_broken": "1 Zn–O", "bonds_made": "2 Zn–O"}, "trapped_electrons'_Kohn–Sham_level_eV": {"r²SCAN": -1.03, "HSE06": -1.64, "DD-PBE0": -2.98, "HISS": -2.21, "HSE06, relaxed": -1.61}, "formation_energy_eV": {"r²SCAN": 4.54, "HSE06": 4.73, "DD-PBE0": 5.55, "HISS": 5.55, "HSE06, relaxed": 4.76}, "of_which_the_images'_correction_in_r²SCAN_eV": 0.17}, {"charge": "0", "starting_structures": "25, of which 6 gave electrons to the conduction band", "trapped_electrons": {"of_the_highest_filled_level": "Zn with 2 O has 15% (and gains 0.48 e), Ga with 3 O has 11% (and gains 0.48 e), Ga with 3 O has 9% (and gains 0.38 e)", "closest_of_those_metals": "Zn–Ga at 2.51 Å, against 3.01 in the perfect film"}, "film's_change": {"furthest_move": "Zn by 0.56 Å", "move_over_0.5_Å": "1 Zn"}, "atoms_within_3.5_Å_xyz": "Zn 0.98 -0.55 -0.73; Ga 0.30 1.07 1.18; Ga -1.05 -1.25 0.57; O -1.25 2.02 1.28; O 0.26 -1.72 -2.11; O 0.09 -2.68 0.88; O -2.32 -1.48 -0.78; O 0.71 0.16 2.80; O 2.79 -0.13 -0.85; O -1.96 -0.71 2.08; O 1.77 2.20 0.86", "trapped_electrons'_Kohn–Sham_level_eV": {"r²SCAN": -1.28, "HSE06": -2.02, "DD-PBE0": -3.38, "HISS": -2.63, "HSE06, relaxed": -2.01}, "formation_energy_eV": {"r²SCAN": 3.84, "HSE06": 3.71, "DD-PBE0": 3.91, "HISS": 4.16, "HSE06, relaxed": 3.71}}], "level_(+2/0)_from_the_conduction_edge_eV": {"r²SCAN": 0.3, "HSE06": 0.12, "DD-PBE0": -0.41, "HISS": -0.03, "HSE06, relaxed": 0.1}, "stable_charge_at_the_conduction_edge,_before_any_hop": {"r²SCAN": "+2", "HSE06": "+2", "DD-PBE0": "0", "HISS": "0", "HSE06, relaxed": "+2"}, "those_methods_agree_on_it": false, "levels_with_every_charge_at_the_chosen_site_eV": {"(+2/0)": {"r²SCAN": -0.15, "HSE06": -0.38, "DD-PBE0": -1.0, "HISS": -0.69, "HSE06, relaxed": -0.4}, "(+2/+1)": {"r²SCAN": 0.41, "HSE06": 0.26, "DD-PBE0": -0.36, "HISS": 0.0, "HSE06, relaxed": 0.26}, "(+1/0)": {"r²SCAN": -0.7, "HSE06": -1.02, "DD-PBE0": -1.64, "HISS": -1.39, "HSE06, relaxed": -1.05}}, "correlation_energy_U_there,_the_second_electron's_level_less_the_first's_eV": {"r²SCAN": -1.1, "HSE06": -1.28, "DD-PBE0": -1.29, "HISS": -1.38, "HSE06, relaxed": -1.31}, "repeats": [{"method": "r²SCAN in VASP 6.6.1, with its usual PAW potentials (In_d, Ga_d, Zn, O and H), at 600 eV and at the same k-point and structures. Where a filled level lies within 0.5 eV of the conduction edge, the lower of a singlet and a triplet is taken. A charged cell's PBEsol start warns of BRMIX, as it begins from neutral atoms. The gases, the alignment, the gap and the edge are VASP's own, the last two from a run at Γ alone.", "cell's_gap_eV": 1.47, "formation_energy_by_charge_eV": {"+2": 3.37, "0": 3.81}, "level_(+2/0)_from_the_conduction_edge_eV": 0.22}], "notes": ["At charge +2, it settled further once its search was pooled with another in this cell.", "At charge +2, the film doesn't go back once the defect is undone, but in r²SCAN stays 0.10 eV over where it began.", "At charge +1, the program warns of unconfirmed_state in HSE06, DD-PBE0, HISS and relaxed HSE06."], "note_on_the_runs": "A run of rough relaxations has up to four, with the time of all and the steps of the longest.", "run_times": ["rough r²SCAN relaxations of a search, in our DFT code, 27 runs (167 to 168 atoms): 65 to 785 s each on 8 vCPUs (AMD EPYC, Intel Xeon).", "relaxations with a learned potential, and not DFT, 2 runs (167 atoms): 6 to 7 s each on one shared H100.", "rough r²SCAN relaxations of a search, in our DFT code, 15 runs (167 to 168 atoms): 213 to 1,627 s each on 4 vCPUs (AMD EPYC 9755, Intel Xeon).", "r²SCAN relaxation and single point, in our DFT code, 6 runs (167 to 168 atoms): 251 to 670 s each on 8 vCPUs (AMD EPYC, AMD EPYC 9755, Intel Xeon).", "single points in HSE06, DD-PBE0, HISS, with the search for lower states, in our DFT code (167 atoms): 57 s on one H100.", "HSE06 relaxation and single point, in our DFT code (167 atoms): 28 s on one H100.", "single points in HSE06, DD-PBE0, HISS, with the search for lower states, in our DFT code, 4 runs (167 to 168 atoms): 40 to 200 s each on one H200.", "HSE06 relaxation and single point, in our DFT code, 4 runs (167 to 168 atoms): 25 to 93 s each on one H200.", "the molecule O₂ in each method, in our DFT code (2 atoms): 75 s on one H200.", "r²SCAN force constants by finite differences, in our DFT code (168 atoms): 239 s on 8 vCPUs (AMD EPYC).", "single points in r²SCAN, HSE06, DD-PBE0, HISS, with the search for lower states, in our DFT code (168 atoms): 146 s on one H200.", "single points in HSE06, with the search for lower states, in our DFT code (168 atoms): 39 s on one H200."]}